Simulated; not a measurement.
{"series": "The ions of CoClX2, in the gas", "what_changes": "the ligand X", "about": "These values are gathered from the members' own records, and the series may have further members that aren't given here. A pair of members is compared in the methods that have both. The methods disagree on it if two put it in opposite orders, each by more than any stated margin, and it's otherwise too close to tell if one is within that margin. Signs are counted likewise. A percentage is null where the mean size is within the margin. Agreement between methods doesn't show that they're right.", "quantities": [{"quantity": "the vertical ionisation energy, in eV", "methods_and_checks": ["Single points in PySCF, in a triple-zeta basis with diffuse functions (quadruple zeta for CCSD(T)), on ωB97X-D3(BJ) structures, with a shared spin–orbit shift and, unless the value is vertical, zero-point energy. A member may never have been made. The check that follows covers only the members that are marked as within it. On 24 measured vertical ionisation energies of transition metals' compounds (d⁰ and d¹⁰ halides and oxides, metallocenes and two carbonyls), ωB97M-V is off by a mean of 0.22 eV (2.3%), which passes the limit of 5% that was set beforehand, as do its trends."], "members": [{"member": "CoH2Cl (X = H)", "note": "The methods disagree on the spin of CoH2Cl: the quintet is lower in PBE0-D3(BJ), by up to 0.13 eV. The relaxed CoH2Cl is taken as the singlet in every method. The double hybrid lies 0.68 eV outside the other functionals' range for this value. Either side may be wrong, as where one determinant describes a species badly. Its own record has more doubts.", "ωB97M-V": 9.6, "PBE0-D3(BJ)": 9.33, "r²SCAN-D4": 9.23, "B2GP-PLYP-D3(BJ)": 10.28, "CCSD(T)": 9.61}, {"member": "CoF2Cl (X = F)", "ωB97M-V": 12.26, "PBE0-D3(BJ)": 12.07, "r²SCAN-D4": 11.64, "B2GP-PLYP-D3(BJ)": 12.33, "CCSD(T)": 12.28}, {"member": "CoClBr2 (X = Br)", "ωB97M-V": 10.5, "PBE0-D3(BJ)": 10.38, "r²SCAN-D4": 10.34, "B2GP-PLYP-D3(BJ)": 10.71, "CCSD(T)": 10.62}], "agreement": {"margin": 0.05, "all methods": {"on_each_member's_sign": {"agree": 3, "disagree": 0}, "on_each_pair's_order": {"agree": 3, "disagree": 0}}, "PBE0-D3(BJ) against ωB97M-V": {"on_each_member's_sign": {"agree": 3, "disagree": 0}, "on_each_pair's_order": {"agree": 3, "disagree": 0}, "mean_difference": -0.193, "mean_absolute_difference_as_percent_of_the_mean_size": 1.8, "mean_absolute_difference_in_changes_between_members_as_percent_of_their_mean_size": 5.6}, "r²SCAN-D4 against ωB97M-V": {"on_each_member's_sign": {"agree": 3, "disagree": 0}, "on_each_pair's_order": {"agree": 3, "disagree": 0}, "mean_difference": -0.383, "mean_absolute_difference_as_percent_of_the_mean_size": 3.6, "mean_absolute_difference_in_changes_between_members_as_percent_of_their_mean_size": 17.3}, "B2GP-PLYP-D3(BJ) against ωB97M-V": {"on_each_member's_sign": {"agree": 3, "disagree": 0}, "on_each_pair's_order": {"agree": 3, "disagree": 0}, "mean_difference": 0.32, "mean_absolute_difference_as_percent_of_the_mean_size": 3.0, "mean_absolute_difference_in_changes_between_members_as_percent_of_their_mean_size": 22.9}, "CCSD(T) against ωB97M-V": {"on_each_member's_sign": {"agree": 3, "disagree": 0}, "on_each_pair's_order": {"agree": 3, "disagree": 0}, "mean_difference": 0.05, "mean_absolute_difference_as_percent_of_the_mean_size": 0.5, "mean_absolute_difference_in_changes_between_members_as_percent_of_their_mean_size": 4.1}}}, {"quantity": "the adiabatic ionisation energy, in eV", "methods_and_checks": ["Single points in PySCF, in a triple-zeta basis with diffuse functions (quadruple zeta for CCSD(T)), on ωB97X-D3(BJ) structures, with a shared spin–orbit shift and, unless the value is vertical, zero-point energy. A member may never have been made. Each ion has the lowest form that any start reached. Other isomers weren't searched for, and may lie lower. The check that follows covers only the members that are marked as within it. On 23 measured adiabatic ionisation energies of transition metals' compounds (small oxides, carbonyls, Cp compounds and three monofluorides), ωB97M-V is off by a mean of 0.22 eV (2.9%), which passes the limit of 5% that was set beforehand, as do its trends."], "members": [{"member": "CoH2Cl (X = H)", "note": "CoH2Cl⁺ has 1 new H–H contact at a bonding distance (0.78 Å). So this value isn't comparable with an intact ion's. The methods disagree on the spin of CoH2Cl: the quintet is lower in PBE0-D3(BJ), by up to 0.13 eV. The relaxed CoH2Cl is taken as the singlet in every method. CCSD(T) is unsure, since its triples move it by 0.70 eV for this value. Its own record has more doubts.", "ωB97M-V": 6.92, "PBE0-D3(BJ)": 6.68, "r²SCAN-D4": 7.25, "B2GP-PLYP-D3(BJ)": 7.14, "CCSD(T)": 7.25}, {"member": "CoF2Cl (X = F)", "note": "In r²SCAN-D4 the adiabatic ionisation energy is above the vertical one, by up to 0.31 eV in electronic energy, which a method's own lowest structures and states couldn't give. These are single points on ωB97X-D3(BJ)'s, so at least one of the two values is poor there. The quartet of CoF2Cl⁺ lies too close to its sextet to be sure of its spin.", "ωB97M-V": 11.9, "PBE0-D3(BJ)": 11.85, "r²SCAN-D4": 11.93, "B2GP-PLYP-D3(BJ)": 11.84, "CCSD(T)": 11.95}, {"member": "CoClBr2 (X = Br)", "note": "CoClBr2⁺ has 1 new Br–Br contact at a bonding distance (2.30 Å). So this value isn't comparable with an intact ion's. ωB97M-V is 0.36 eV from CCSD(T) for this value, so the main value is unsure. In r²SCAN-D4 the adiabatic ionisation energy is above the vertical one, by up to 0.14 eV in electronic energy, which a method's own lowest structures and states couldn't give. These are single points on ωB97X-D3(BJ)'s, so at least one of the two values is poor there. Its own record has more doubts.", "ωB97M-V": 9.59, "PBE0-D3(BJ)": 9.89, "r²SCAN-D4": 10.52, "B2GP-PLYP-D3(BJ)": 9.83, "CCSD(T)": 9.95}], "agreement": {"margin": 0.05, "all methods": {"on_each_member's_sign": {"agree": 3, "disagree": 0}, "on_each_pair's_order": {"agree": 3, "disagree": 0}}, "PBE0-D3(BJ) against ωB97M-V": {"on_each_member's_sign": {"agree": 3, "disagree": 0}, "on_each_pair's_order": {"agree": 3, "disagree": 0}, "mean_difference": 0.00333, "mean_absolute_difference_as_percent_of_the_mean_size": 2.1, "mean_absolute_difference_in_changes_between_members_as_percent_of_their_mean_size": 10.8}, "r²SCAN-D4 against ωB97M-V": {"on_each_member's_sign": {"agree": 3, "disagree": 0}, "on_each_pair's_order": {"agree": 3, "disagree": 0}, "mean_difference": 0.43, "mean_absolute_difference_as_percent_of_the_mean_size": 4.5, "mean_absolute_difference_in_changes_between_members_as_percent_of_their_mean_size": 18.1}, "B2GP-PLYP-D3(BJ) against ωB97M-V": {"on_each_member's_sign": {"agree": 3, "disagree": 0}, "on_each_pair's_order": {"agree": 3, "disagree": 0}, "mean_difference": 0.133, "mean_absolute_difference_as_percent_of_the_mean_size": 1.8, "mean_absolute_difference_in_changes_between_members_as_percent_of_their_mean_size": 6.0}, "CCSD(T) against ωB97M-V": {"on_each_member's_sign": {"agree": 3, "disagree": 0}, "on_each_pair's_order": {"agree": 3, "disagree": 0}, "mean_difference": 0.247, "mean_absolute_difference_as_percent_of_the_mean_size": 2.6, "mean_absolute_difference_in_changes_between_members_as_percent_of_their_mean_size": 6.2}}}, {"quantity": "the adiabatic electron affinity, in eV", "methods_and_checks": ["Single points in PySCF, in a triple-zeta basis with diffuse functions (quadruple zeta for CCSD(T)), on ωB97X-D3(BJ) structures, with a shared spin–orbit shift and, unless the value is vertical, zero-point energy. A member may never have been made. Each ion has the lowest form that any start reached. Other isomers weren't searched for, and may lie lower. The check that follows covers only the members that are marked as within it. On 36 measured adiabatic electron affinities of transition metals' compounds (mostly oxides and carbonyls, with only two halides), ωB97M-V is off by a mean of 0.20 eV (9.8%), which passes the limit of 12% that was set beforehand, as do its trends."], "members": [{"member": "CoH2Cl (X = H)", "note": "The methods disagree on the spin of CoH2Cl: the quintet is lower in PBE0-D3(BJ), by up to 0.13 eV. The relaxed CoH2Cl is taken as the singlet in every method. ωB97M-V is 0.38 eV from CCSD(T) for this value, so the main value is unsure. Its own record has more doubts.", "ωB97M-V": 3.43, "PBE0-D3(BJ)": 3.53, "r²SCAN-D4": 3.08, "B2GP-PLYP-D3(BJ)": 3.01, "CCSD(T)": 3.05}, {"member": "CoF2Cl (X = F)", "ωB97M-V": 4.15, "PBE0-D3(BJ)": 3.89, "r²SCAN-D4": 3.39, "B2GP-PLYP-D3(BJ)": 4.24, "CCSD(T)": 4.03}, {"member": "CoClBr2 (X = Br)", "ωB97M-V": 4.65, "PBE0-D3(BJ)": 4.3, "r²SCAN-D4": 3.74, "B2GP-PLYP-D3(BJ)": 4.48, "CCSD(T)": 4.41}], "agreement": {"margin": 0.05, "all methods": {"on_each_member's_sign": {"agree": 3, "disagree": 0}, "on_each_pair's_order": {"agree": 3, "disagree": 0}}, "PBE0-D3(BJ) against ωB97M-V": {"on_each_member's_sign": {"agree": 3, "disagree": 0}, "on_each_pair's_order": {"agree": 3, "disagree": 0}, "mean_difference": -0.17, "mean_absolute_difference_as_percent_of_the_mean_size": 5.8, "mean_absolute_difference_in_changes_between_members_as_percent_of_their_mean_size": 36.9}, "r²SCAN-D4 against ωB97M-V": {"on_each_member's_sign": {"agree": 3, "disagree": 0}, "on_each_pair's_order": {"agree": 3, "disagree": 0}, "mean_difference": -0.673, "mean_absolute_difference_as_percent_of_the_mean_size": 16.5, "mean_absolute_difference_in_changes_between_members_as_percent_of_their_mean_size": 45.9}, "B2GP-PLYP-D3(BJ) against ωB97M-V": {"on_each_member's_sign": {"agree": 3, "disagree": 0}, "on_each_pair's_order": {"agree": 3, "disagree": 0}, "mean_difference": -0.167, "mean_absolute_difference_as_percent_of_the_mean_size": 5.6, "mean_absolute_difference_in_changes_between_members_as_percent_of_their_mean_size": 41.8}, "CCSD(T) against ωB97M-V": {"on_each_member's_sign": {"agree": 3, "disagree": 0}, "on_each_pair's_order": {"agree": 3, "disagree": 0}, "mean_difference": -0.247, "mean_absolute_difference_as_percent_of_the_mean_size": 6.1, "mean_absolute_difference_in_changes_between_members_as_percent_of_their_mean_size": 21.3}}}, {"quantity": "the peak of the total cross section for ionisation by electrons, in Å²", "methods_and_checks": ["The binary-encounter-Bethe (BEB) model, on PySCF's Hartree–Fock orbitals with its threshold moved to DFT's ionisation energy, or on G₀W₀'s levels from ωB97X-D3(BJ). Both have core potentials beyond Ne. On 1 measured peak cross section of a transition metal's compound, BEB on Hartree–Fock's levels is off by 0.30 Å² (2.0%), but that is too few to judge."], "members": [{"member": "CoH2Cl (X = H)", "note": "The methods disagree on the spin of CoH2Cl: the quintet is lower in PBE0-D3(BJ), by up to 0.13 eV. The relaxed CoH2Cl is taken as the singlet in every method. One start of CoH2Cl rearranged or fell apart, and ended 2.0 eV lower in the search's def2-SVP. The values are for the intact form.", "BEB on Hartree–Fock's levels": 7.56, "BEB on G₀W₀'s levels": 7.82}, {"member": "CoF2Cl (X = F)", "BEB on Hartree–Fock's levels": 7.16, "BEB on G₀W₀'s levels": 8.38}, {"member": "CoClBr2 (X = Br)", "BEB on Hartree–Fock's levels": 12.8, "BEB on G₀W₀'s levels": 14.3}], "agreement": {"BEB on G₀W₀'s levels against BEB on Hartree–Fock's levels": {"on_each_member's_sign": {"agree": 3, "disagree": 0}, "on_each_pair's_order": {"agree": 2, "disagree": 1}, "mean_difference": 0.993, "mean_absolute_difference_as_percent_of_the_mean_size": 10.8, "mean_absolute_difference_in_changes_between_members_as_percent_of_their_mean_size": 22.0}}}, {"quantity": "the mean static electronic polarisability, in Å³", "methods_and_checks": ["ωB97M-V without its VV10 term, in PySCF, with all electrons in x2c-TZVPPall and diffuse functions. The polarisability is the electronic part alone, from the dipole in small static fields. The check that follows covers only the members that are marked as within it. On 16 measured polarisabilities (of hydrides, halides, three metallocenes and OsO4), ωB97M-V is off by a mean of 0.31 Å³ (3.6%), which passes the limit of 6% that was set beforehand, as do its trends."], "members": [{"member": "CoH2Cl (X = H)", "note": "The methods disagree on the spin of CoH2Cl: the quintet is lower in PBE0-D3(BJ), by up to 0.13 eV. The relaxed CoH2Cl is taken as the singlet in every method. One start of CoH2Cl rearranged or fell apart, and ended 2.0 eV lower in the search's def2-SVP. The values are for the intact form.", "ωB97M-V": 6.74}, {"member": "CoF2Cl (X = F)", "ωB97M-V": 6.84}, {"member": "CoClBr2 (X = Br)", "ωB97M-V": 14.8}]}]}